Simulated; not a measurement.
{"formula": "Hf2Ni", "space_group": "I4/mcm", "property": "relaxed structure and formation energy", "method": {"name": "r²SCAN", "program": "dft", "known_error": "On alloys and other crystals with few anions or none in our tests, it missed measured formation enthalpies by 0.05 eV per atom and volumes by 1.5% on average."}, "notes": ["A learned potential took the relaxation's first steps, and DFT finished it. No distortion of lower symmetry was looked for, except any that an order of spins or orbitals brings, so the crystal may be unstable against one.", "The values with spin–orbit coupling rest on a further run, with no atom moved. All the others leave it out.", "The hull is built from a list of measured and predicted phases of these elements, in the same method. Most of those were relaxed by a learned potential and then loosely by DFT, which in a few left the potential's cell as it was.", "In our tests the cohesive energies of 22 transition metals missed by 0.4 eV per atom on average, and a compound carries its elements' errors in proportion.", "The states at the Fermi level are averaged over about 0.1 eV.", "The formation energy is relative to hcp Hf and ferromagnetic fcc Ni."], "structure": {"cell": {"a": 6.377, "c": 5.229}, "sites": [["Hf", "8h", 0.165, 0.665, 0], ["Ni", "4a", 0, 0, 0.25]], "relaxed_in": "r²SCAN", "before_relaxation": {"source": "a measured one from the Crystallography Open Database", "space_group": "I4/mcm", "cell": {"a": 6.405, "c": 5.252}, "sites": [["Hf", "8h", 0.163, 0.663, 0], ["Ni", "4a", 0, 0, 0.25]]}}, "values": {"formation_energy_eV_per_atom": -0.32, "energy_above_hull_meV_per_atom": 13, "cohesive_energy_eV_per_atom": 6.11, "band_gap_eV": 0.0, "states_at_fermi_level_per_eV_per_atom": 0.65, "unenhanced_sommerfeld_coefficient_mJ_per_K2_per_mol_of_atoms": 1.52, "density_g_per_cm3": 12.98, "volume_Å3_per_atom": 17.72, "magnetic_order": "none", "formation_energy_with_spin_orbit_eV_per_atom": -0.328, "band_gap_with_spin_orbit_eV": 0.0, "states_at_fermi_level_with_spin_orbit_per_eV_per_atom": 0.59, "dimensions_of_bonding": 3, "is_polar": false, "nearest_neighbours_Å": {"Ni–Ni": 2.61, "Hf–Ni": 2.72}, "neighbours": {"Hf": "4 Ni at 2.72 Å and 11 Hf at 2.98 to 3.37 Å", "Ni": "2 Ni at 2.61 Å and 8 Hf at 2.72 Å"}, "lowest_mixture_of_other_formulas": [{"formula": "HfNi", "space_group": "Cmcm", "share_of_atoms": 0.667, "formation_energy_eV_per_atom": -0.5, "structure_is_from": "the Materials Project"}, {"formula": "Hf", "share_of_atoms": 0.333}], "energy_above_that_mixture_meV_per_atom": 13}, "measured": ["Measured at an unlisted temperature: a = 6.405 Å and c = 5.252 Å (Havinga et al., Journal of the Less-Common Metals 27, 169, 1972; COD 1524523). The relaxed volume is 1.3% smaller. In the measured cell, the relaxed fractional coordinates put every atom within 0.02 Å of its measured place.", "Measured: band gap 0 eV (C16, a metal, no gap).", "Measured: volume 17.95 Å³/atom (diffraction)."], "notes_on_the_results": {"notes": ["Learned potentials relaxed some other structures of this formula and put them higher, and DFT didn't calculate them, so one may still be lower. The nearest are in space groups Fd-3m and I4/mmm, and are estimated to lie about 35 and 45 meV per atom higher.", "The relaxed crystal is itself among the listed phases, one from the Materials Project, and the Materials Project or the COD lists a sample in its space group.", "No lower state came from starting with parallel or opposed spins."]}, "run_times": {"relaxation_and_ground_state": ["r²SCAN single point, 12 runs: from 5 s (6 atoms, 7×7×7 k-mesh, light settings) to 2.8 min (12 atoms, 144 k-points, spin-polarised, light settings) on 4 vCPUs, summing to 10 min.", "r²SCAN relaxation (6 atoms, 320 k-points, 6 steps): 61 s on 4 vCPUs (Intel Xeon).", "r²SCAN single point with band energies (6 atoms, 432 k-points, bands at 216 k-points): 18 s on 4 vCPUs (AMD EPYC).", "r²SCAN single point with density of states (6 atoms, 192 k-points, 1,536-point k-mesh for the density of states): 11 s on 4 vCPUs (AMD EPYC).", "r²SCAN+SOC single point with density of states (6 atoms, 192 k-points, 1,536-point k-mesh for the density of states): 45 s on 16 vCPUs (AMD EPYC).", "Together these used 58 vCPU-minutes."]}}